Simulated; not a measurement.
{"formula": "SrCu2In3", "space_group": "Cmcm", "property": "plasma frequency and Fermi velocity", "method": {"name": "r²SCAN", "program": "The DFT code and BoltzTraP2 26.3.1", "known_error": "In our tests on 28 metals, its plasma frequencies missed the measured ones by 13% in the median and were mostly too high, most of all in the magnets Fe and FeSn, at 1.7 and 2.6 times the measured."}, "notes": ["BoltzTraP2 interpolated the bands from 896 irreducible k-points. The sums over the Fermi surface are at 300 K, without spin–orbit coupling. The plasma frequency is Drude's, unscreened. All electrons are taken to have one mean free path λ, which isn't calculated. Correlations that make electrons heavier are left out."], "values": {"plasma_frequency_eV": 2.8, "rms_fermi_velocity_1e5_m_per_s": 5.62, "resistivity_times_mean_free_path_1e-16_ohm_m2": 38.8, "lowest_plasma_frequency_eV": 1.88, "highest_plasma_frequency_eV": 3.38, "resistivity_times_mean_free_path_along_best_axis_1e-16_ohm_m2": 29.2, "resistivity_times_mean_free_path_along_worst_axis_1e-16_ohm_m2": 66.1}, "structure": {"cell": {"a": 11.191, "b": 8.76, "c": 5.469}, "sites": [["Sr", "4c", 0, 0.1655, 0.25], ["Cu", "8e", 0.2943, 0, 0], ["In", "4c", 0, 0.5642, 0.25], ["In", "8g", 0.1914, 0.7825, 0.25]], "relaxed_in": "r²SCAN", "starting_structure": "a calculated one from the Alexandria database"}, "ground_state": {"method": "r²SCAN", "program": "dft", "energy_above_hull_meV_per_atom": 79, "magnetic_order": "none"}, "notes_on_the_results": {"notes": ["The plasma frequency is 3.38 eV along b, 2.92 along c and 1.88 along a, with a root mean square of 2.80. On their own k-mesh, these sums have 0.21 states per eV and atom at the Fermi level.", "The resistivity times λ is 29.2 × 10⁻¹⁶ Ω m² along b, 35.7 along c and 66.1 along a, with a harmonic mean of 38.8."]}, "run_times": {"this_property": ["r²SCAN single point with band energies, 7 runs (12 atoms, 192 k-points): from 17 s (bands at 58 k-points) to 41 s (bands at 896 k-points) on 16 vCPUs, summing to 3.3 min.", "BoltzTraP2, band interpolation and Boltzmann transport, 4 runs (12 atoms, 7 bands): from 4 s (58 irreducible k-points) to 9 s (896 irreducible k-points) on 4 vCPUs (AMD EPYC), summing to 24 s.", "Together these used 54 vCPU-minutes."]}}